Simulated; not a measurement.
{"formula": "Pt3Ag2Au", "space_group": "P-3m1", "property": "Bader charges", "method": {"name": "r²SCAN, with Bader's analysis of the density", "program": "our DFT code", "known_error": "In our tests on over 100 crystals, our DFT code's and VASP's mean charges of an element differed by 0.01 e in the median, and by about 0.3 e at most, in perchlorates, where our DFT code's match a calculation with all the electrons."}, "notes": ["Sites are numbered by element in the order of the structure's list, and are given only where an element's atoms differ by 0.05 e or more.", "A Bader charge is not an oxidation state: in a salt it's usually smaller, and in an alloy it also counts how the atoms share the space.", "Our own script averages the atoms' charges, and gives any maximum of the density on a bond between two like atoms of a non-metal or metalloid to those atoms.", "Electrons between the atoms, as in an electride, count as an atom's unless the density has a maximum there.", "The values leave out spin–orbit coupling."], "structure": {"cell": {"a": 2.8, "c": 14.24}, "sites": [["Pt", "1a", 0, 0, 0], ["Pt", "2d", "1/3", "2/3", 0.3318], ["Ag", "2d", "1/3", "2/3", 0.8337], ["Au", "1b", 0, 0, 0.5]], "relaxed_in": "r²SCAN", "starting_structure": "a calculated one from the Open Quantum Materials Database"}, "values": {"mean_charges_e": {"Pt": -0.18, "Ag": 0.23, "Au": 0.06}, "charges_of_unlike_sites_e": {"Pt1": -0.23, "Pt2": -0.15}, "mean_basin_volumes_Å3": {"Pt": 17.1, "Ag": 14.7, "Au": 16.1}}, "ground_state": {"method": "r²SCAN", "program": "our DFT code", "energy_above_hull_meV_per_atom": 16, "magnetic_order": "none"}, "run_times": {"this_property": ["Our DFT code, r²SCAN single point with Bader charges (6 atoms, 972 k-points): 18 s on 4 vCPUs (AMD EPYC)."]}}